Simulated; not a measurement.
{"formula": "La2InGa4Al3", "space_group": "P-4m2", "property": "relaxed structure and formation energy", "method": {"name": "r²SCAN", "program": "dft", "known_error": "On alloys and other crystals with few anions or none in our tests, it missed measured formation enthalpies by 0.05 eV per atom and volumes by 1.5% on average. Its competing phases and elements may have used any of our builds. Put on one zero, their energies agreed within 0.13 meV per atom in nine of ten, but about one magnetic run in fifty ended in another state."}, "notes": ["A learned potential took the relaxation's first steps, and DFT finished it. No distortion of lower symmetry was looked for, except any that an order of spins or orbitals brings, so the crystal may be unstable against one.", "The hull is built from a list of measured and predicted phases of these elements, in the same method. Most of those were relaxed by a learned potential and then loosely by DFT, which in a few left the potential's cell as it was.", "The states at the Fermi level are averaged over about 0.1 eV.", "A label such as Ga1 counts that element's sites, in the structure's order.", "Our list of phases has no other structure of this formula, so none was compared."], "values": {"formation_energy_eV_per_atom": -0.481, "energy_above_hull_meV_per_atom": 64, "cohesive_energy_eV_per_atom": 3.72, "band_gap_eV": 0.0, "states_at_fermi_level_per_eV_per_atom": 0.37, "unenhanced_sommerfeld_coefficient_mJ_per_K2_per_mol_of_atoms": 0.87, "density_g_per_cm3": 5.81, "volume_Å3_per_atom": 21.5, "magnetic_order": "none", "dimensions_of_bonding": 3, "is_polar": false, "nearest_neighbours_Å": {"Ga–Al": 2.49, "In–Ga": 2.71, "La–Ga": 3.36}, "neighbours": {"La": "8 Ga (4 at 3.36 and 4 at 3.44 Å), 6 Al (4 at 3.43 and 2 at 3.57 Å) and 2 In at 3.57 Å", "In": "4 Ga at 2.71 Å, 4 Al at 3.20 Å and 4 La at 3.57 Å [distorted cuboctahedron]", "Ga1 and Ga2": "4 Al at 2.59 Å, 4 Ga at 3.20 Å and 4 La at 3.36 Å", "Ga3": "3 Al (1 at 2.49 and 2 at 2.71 Å), 2 In at 2.71 Å and 4 La at 3.44 Å", "Al1": "4 Ga at 2.71 Å, 4 In at 3.20 Å and 4 La at 3.57 Å [distorted cuboctahedron]", "Al2": "5 Ga (1 at 2.49 and 4 at 2.59 Å) and 4 La at 3.43 Å"}, "lowest_mixture_of_other_formulas": [{"formula": "LaGa2Al2", "space_group": "I4/mmm", "share_of_atoms": 0.75, "formation_energy_eV_per_atom": -0.551, "structure_is_from": "the Materials Project"}, {"formula": "LaGa3", "space_group": "C2/m", "share_of_atoms": 0.133, "formation_energy_eV_per_atom": -0.682, "structure_is_by_analogy": true}, {"formula": "LaIn6", "space_group": "P4/nbm", "share_of_atoms": 0.117, "formation_energy_eV_per_atom": -0.353, "structure_is_by_analogy": true}], "energy_above_that_mixture_meV_per_atom": 64}, "structure": {"cell": {"a": 4.526, "c": 10.493}, "sites": [["La", "2g", 0, 0.5, 0.2631], ["In", "1a", 0, 0, 0], ["Ga", "1c", 0.5, 0.5, 0.5], ["Ga", "1d", 0, 0, 0.5], ["Ga", "2g", 0, 0.5, 0.8576], ["Al", "1b", 0.5, 0.5, 0], ["Al", "2g", 0, 0.5, 0.6199]], "relaxed_in": "r²SCAN", "before_relaxation": {"source": "a calculated one from the Alexandria database", "space_group": "P-4m2", "cell": {"a": 4.432, "c": 11.05}, "sites": [["La", "2g", 0, 0.5, 0.2613], ["In", "1a", 0, 0, 0], ["Ga", "1c", 0.5, 0.5, 0.5], ["Ga", "1d", 0, 0, 0.5], ["Ga", "2g", 0, 0.5, 0.8529], ["Al", "1b", 0.5, 0.5, 0], ["Al", "2g", 0, 0.5, 0.6253]]}}, "notes_on_the_results": {"notes": ["The formation energy is relative to double hcp La, tetragonal In, α-Ga and fcc Al.", "No lower state came from starting with parallel or opposed spins."]}, "run_times": {"relaxation_and_ground_state": ["The learned potential PET-MAD, first guess at the structure, which DFT may not use (10 atoms): 13 s on 4 vCPUs (Intel Xeon).", "r²SCAN single point, 8 runs: from 5 s (10 atoms, 144 k-points, light settings) to 18 s (20 atoms, 72 k-points, spin-polarised, light settings) on 4 vCPUs (AMD EPYC), summing to 1.8 min.", "r²SCAN single point, 2 runs (20 atoms, 72 k-points, spin-polarised, light settings): 11 to 14 s each on 16 vCPUs (AMD EPYC).", "r²SCAN relaxation (10 atoms, 196 k-points, 6 steps): 10 s on 16 vCPUs (AMD EPYC).", "r²SCAN single point with band energies (10 atoms, 196 k-points, bands at 121 k-points): 10 s on 16 vCPUs (AMD EPYC).", "Together these used 20 vCPU-minutes."]}}